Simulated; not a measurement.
{"subject": "Diffusion of one Fe adatom on Mo(211)", "series": ["Adatoms on Mo(211), in which the adatom changes", "Fe adatoms on metals' bcc (211) faces, in which the substrate's metal changes"], "substrate": "The cell has Mo₈₄ and one adatom, in 10.89 × 13.34 Å at 90°, and is 23.2 Å high. It was cut from the bcc crystal (a = 3.143 Å in r²SCAN+rVV10), with close-packed rows along x, and its lowest 36 atoms are held. The clean slab was relaxed in each semilocal method, also from one random shake, which found nothing lower by over 0.02 eV. No other reconstruction was tried, whatever the real face does.", "method": {"r²SCAN+rVV10": "Plane-wave PAW in the DFT code, with a cutoff of 510 eV (the middle of a smooth one), 3 × 3 k-points centred on Γ, Gaussian smearing of 0.15 eV extrapolated to zero, and a dipole correction. Spin is collinear, with a free moment. Each site and saddle is converged to 0.03 eV/Å on DFT's own forces, and each saddle's DFT curvature along its path is negative or nearly zero, unless a doubt says otherwise. Forces had an SCF tolerance of 1e-6 eV an atom, which is looser than the default. Each energy had the default, and the program's search for lower electronic states. In a magnetic slab that search keeps the order of the slab's moments.", "PBEsol": "Converged in the same way at its own lattice constant (-0.4%), with a cutoff of 420 eV. Its points began at r²SCAN+rVV10's, and it had no search of its own for other sites or paths.", "RPBE": "Converged in the same way at its own lattice constant (+1.0%), with a cutoff of 420 eV. Its points began at r²SCAN+rVV10's, and it had no search of its own for other sites or paths.", "search": "The learned potential PET-OMat-S v1.0.0, corrected to this case's 53 r²SCAN+rVV10 points, proposed the structures. From 9 unlike places it found 1 site and traced 2 paths between sites, and 4 exchanges with one surface atom, of which DFT followed the lowest if it came within about 0.6 eV of the hops. Every energy here is DFT's, but which sites a saddle joins, and the stability of each point in other directions, rest on that corrected potential.", "left_out": "The energies have no zero-point or thermal part, and no spin–orbit coupling. The cell is neutral, and the surface has no defects but those named."}, "known_errors": ["Against 87 measured barriers on flat faces, mostly of metals, r²SCAN+rVV10's median error is 26% (0.08 eV), more often too high than too low, which misses our mark of 20%. Between cases that share an adatom or a substrate and differ by over 0.1 eV, it has the right order in 169 of 186 pairs, with a mean error of 47% of the mean difference. The measurements have errors too, and those of different laboratories sometimes differ severalfold. On the 67 that all three have, the median errors are 25% in r²SCAN+rVV10, 26% in PBEsol and 19% in RPBE.", "Against 26 measured adsorption energies of metal atoms, nearly all on metals, r²SCAN+rVV10's median error is 26% (0.53 eV; always guessing the measured median gives 15%), and it binds too strongly in 21. That misses our mark of 10%.", "A harder search from other starts, begun on another potential, was made for 24 random cases of this sort. It changed none of 31 barriers by over 0.03 eV, and 2 more had a value in only one of the searches. Rearranged structures are only met by chance, and it met one over 0.1 eV below the usual search's lowest in 1 of those cases. In one its lowest site was 1.6 eV (20%) higher.", "In 15 random cases on flat metals, two more layers with a finer k-mesh and more vacuum changed barriers by a mean of 0.01 eV (2% of their mean size) and at most 0.03 eV, and adsorption energies by a mean of 0.04 eV (1% or less of their mean size) and at most 0.14 eV. In 1 case the larger cell gave no barrier. In one more the two cells' lowest sites were unlike structures, 2.8 eV apart.", "In 11 random cases on flat metals, a wider cell changed barriers by a mean of 0.01 eV (3% of their mean size) and at most 0.07 eV, and adsorption energies by a mean of 0.04 eV (1% of their mean size) and at most 0.11 eV. In one more the two cells' lowest sites were unlike structures, 1.1 eV apart."], "meanings": "An adsorption energy is from the clean slab and the free atom, and is negative where the atom binds. A barrier for hopping is the highest saddle on the lowest route that was found from the adatom's lowest site to a copy of it, less that site's energy. A structure counts as rearranged, and not as a site, if an atom of the slab has left its place, or if the adatom lies over 2 Å below where it would touch the slab from above (by covalent radii). In an exchange the adatom takes a surface atom's place, and that atom becomes the adatom. Its barrier also counts from the lowest site.", "doubts": ["Some of these results are doubtful; see the notes after them."], "energies_eV": {"barrier for hopping, in the easiest direction": {"r²SCAN+rVV10": 0.497, "PBEsol": 0.486, "RPBE": 0.432}, "barrier for exchange with a surface atom": {"r²SCAN+rVV10": 1.626, "PBEsol": 1.365, "RPBE": 1.367}, "adsorption energy": {"r²SCAN+rVV10": -4.592, "PBEsol": -5.225, "RPBE": -4.023}}, "not_found": ["The barrier for hopping in any other direction isn't given in r²SCAN+rVV10, PBEsol and RPBE, as r²SCAN+rVV10's lowest route runs below the site from which it starts, by 0.35 eV on the corrected potential (though DFT converged no well as deep), so the atom may be trapped on the way. That route's top lies 1.67, 1.66 and 1.42 eV above the site."], "agreement_between_methods": ["The barrier for hopping spans 0.065 eV among these 3 methods, or 14% of their mean size.", "The adsorption energy spans 1.202 eV among these 3 methods, or 26% of their mean size.", "Of the easiest hop and exchange, the easiest hop is lower in r²SCAN+rVV10, PBEsol and RPBE.", "They agree on the sign of each energy that more than one of them gives."], "rates_per_second": {"about": "At 25, 100, 250 and 400 °C, for crossing one copy of that saddle from the site that its barrier counts from, by transition-state theory with no tunnelling or recrossing. Every method takes r²SCAN+rVV10's prefactors, which treat the adatom alone, on a held slab, as a quantum harmonic oscillator. The prefactors haven't been checked against measurements, and an error of 0.1 eV in a barrier changes a rate 49-fold at 25 °C and 5.6-fold at 400 °C.", "hopping, in the easiest direction": {"prefactor": "3.0e12, 3.0e12, 3.0e12, 3.0e12 (from vibrations of 2.8, 3.7 and 5.9 THz at the site, and 3.6 and 5.7 THz across the saddle)", "r²SCAN+rVV10": "1.2e4, 5.9e5, 4.9e7, 5.7e8", "PBEsol": "1.9e4, 8.3e5, 6.3e7, 6.9e8", "RPBE": "1.5e5, 4.4e6, 2.1e8, 1.8e9", "fastest_over_slowest": "13, 7.5, 4.2, 3.1"}, "exchange with a surface atom": {"prefactor": "3.0e12, 3.0e12, 3.0e12, 3.0e12 (assumed to be that for hopping in the easiest direction, so these rates may be tenfold off or more)", "r²SCAN+rVV10": "9.9e-16, 3.3e-10, 6.5e-4, 2.0e0", "PBEsol": "2.6e-11, 1.1e-6, 2.1e-1, 1.8e2", "RPBE": "2.4e-11, 1.0e-6, 2.0e-1, 1.8e2", "fastest_over_slowest": "2.6e4, 3.4e3, 3.3e2, 90"}}, "routes_in_r²SCAN+rVV10": {"barrier for hopping, in the easiest direction": "The route runs along the close-packed rows. On the corrected potential the route has 1 move, of 2.7 Å, and advances by (2.7, 0.0) Å.", "barrier for exchange with a surface atom": "On the corrected potential the Mo atom that is pushed out ends 5.0 Å from where the adatom was, across the close-packed rows."}, "sites_and_saddles_in_r²SCAN+rVV10": {"lowest site": {"nearest_neighbours_A": "1 Mo at 2.43, 2 Mo at 2.68", "height_over_the_clean_slab's_outermost_atom_A": 1.14, "most_displaced_atom_of_the_slab": "Mo, by 0.07 Å", "adatom's_Bader_charge_e": -0.07, "adatom's_Hirshfeld_moment_muB": 3.12, "cell's_moment_muB": 2.65, "change_in_the_work_function_eV": -0.01, "atoms_around_the_adatom_A": "Fe 0.00 0.00 0.00; Mo 0.81 0.00 -2.29; Mo -1.00 -2.22 -1.12; Mo -1.00 2.22 -1.12; Mo -1.94 0.00 -2.20; Mo 1.68 -2.18 -1.11; Mo 1.68 2.18 -1.11; Mo -0.18 -2.23 -3.51; Mo -0.18 2.23 -3.51; Mo 3.51 0.00 -2.24"}, "saddle of the hop in the easiest direction": {"energy_over_the_lowest_site_eV": 0.497, "nearest_neighbours_A": "1 Mo at 2.41, 1 Mo at 2.58, 1 Mo at 2.67", "height_over_the_clean_slab's_outermost_atom_A": 1.2, "most_displaced_atom_of_the_slab": "Mo, by 0.08 Å", "adatom's_Bader_charge_e": -0.01, "adatom's_Hirshfeld_moment_muB": 3.16, "cell's_moment_muB": 2.33, "change_in_the_work_function_eV": -0.02, "adatom's_rough_share_of_the_motion_along_the_path": 0.86, "atoms_around_the_adatom_A": "Fe 0.00 0.00 0.00; Mo -0.44 0.07 -2.37; Mo 0.55 -2.22 -1.18; Mo 0.51 2.34 -1.18; Mo 2.29 0.06 -2.25; Mo -2.14 -2.13 -1.17; Mo -2.15 2.27 -1.18; Mo -3.14 0.06 -2.27; Mo 3.21 -2.16 -1.17; Mo 3.21 2.29 -1.18"}, "saddle of the hop in another direction, whose barrier isn't given": {"energy_over_the_lowest_site_eV": 1.669, "nearest_neighbours_A": "1 Mo at 2.40, 1 Mo at 2.46", "height_over_the_clean_slab's_outermost_atom_A": 2.0, "most_displaced_atom_of_the_slab": "Mo, by 0.08 Å", "adatom's_Bader_charge_e": -0.06, "adatom's_Hirshfeld_moment_muB": 3.17, "cell's_moment_muB": 2.52, "change_in_the_work_function_eV": -0.13, "adatom's_rough_share_of_the_motion_along_the_path": 0.99, "atoms_around_the_adatom_A": "Fe 0.00 0.00 0.00; Mo 1.36 0.00 -1.98; Mo -1.47 0.00 -1.97; Mo 0.34 -2.22 -3.09; Mo 0.34 2.22 -3.09; Mo -0.58 0.00 -4.37"}, "saddle of the exchange": {"energy_over_the_lowest_site_eV": 1.626, "nearest_neighbours_A": "1 Mo at 2.42, 1 Mo at 2.43, 1 Mo at 2.66, 1 Mo at 2.89", "height_over_the_clean_slab's_outermost_atom_A": 0.64, "most_displaced_atom_of_the_slab": "Mo, by 1.52 Å, with its neighbours 1 Fe at 2.42, 1 Mo at 2.44, 1 Mo at 2.46, 1 Mo at 2.73 Å", "adatom's_Bader_charge_e": -0.1, "adatom's_Hirshfeld_moment_muB": 3.04, "cell's_moment_muB": 2.9, "change_in_the_work_function_eV": -0.03, "adatom's_rough_share_of_the_motion_along_the_path": 0.48, "atoms_around_the_adatom_A": "Fe 0.00 0.00 0.00; Mo 0.36 -2.39 -0.03; Mo -1.11 1.21 -1.79; Mo 1.70 1.13 -1.71; Mo -2.60 -1.05 -0.69; Mo 2.66 -1.03 -0.61; Mo 0.71 -1.08 -2.91; Mo -0.08 3.35 -0.63; Mo -1.97 -1.06 -3.03; Mo -1.11 -3.32 -1.77; Mo 1.76 -3.33 -1.79"}, "end of the exchange": {"nearest_neighbours_A": "1 Mo at 2.53, 1 Mo at 2.57, 1 Mo at 2.62, 1 Mo at 2.70, 2 Mo at 2.71, 1 Mo at 2.93, 1 Mo at 3.01", "height_over_the_clean_slab's_outermost_atom_A": -0.02, "most_displaced_atom_of_the_slab": "Mo, by 2.49 Å, with its neighbours 1 Mo at 2.44, 1 Mo at 2.50, 1 Fe at 2.57, 1 Mo at 2.58 Å", "place": "in the place of the atom that it pushed out", "adatom's_Bader_charge_e": -0.14, "adatom's_Hirshfeld_moment_muB": 2.91, "cell's_moment_muB": 4.0, "change_in_the_work_function_eV": -0.06, "atoms_around_the_adatom_A": "Fe 0.00 0.00 0.00; Mo 0.81 -0.07 -2.40; Mo 0.53 -2.29 1.03; Mo -0.99 2.18 -1.07; Mo 2.70 -0.11 0.02; Mo -2.71 -0.06 0.01; Mo -1.03 -2.29 -1.02; Mo 1.74 2.10 -1.06; Mo -1.90 -0.06 -2.33; Mo 1.75 -2.28 -1.08"}}, "clean_surface": {"work_function_eV": {"r²SCAN+rVV10": 4.17, "PBEsol": 4.17, "RPBE": 3.91}, "top_layer's_d_band_centre_from_the_Fermi_level_eV": {"r²SCAN+rVV10": {"Mo": -0.21}}, "largest_Hirshfeld_moment_of_an_atom_muB": {"r²SCAN+rVV10": 0.22, "PBEsol": 0.0, "RPBE": 0.0}}, "free_atom": {"moment_muB": {"r²SCAN+rVV10": 4.0, "PBEsol": 4.0, "RPBE": 4.0}}, "notes_on_the_results": {"doubts": ["The clean slab is magnetic in r²SCAN+rVV10 (up to 0.22 μB on an atom), but not in PBEsol and RPBE. That magnetism may be an error of the functional, which its values then carry."]}, "run_times": ["r²SCAN+rVV10 relaxation of a bulk metal in the DFT code (1 atoms): 9 s on 8 vCPUs (AMD EPYC).", "r²SCAN+rVV10 relaxation of a clean slab (84 atoms): 2,131 s on 16 vCPUs (AMD EPYC).", "search for sites and paths on the learned potential PET-OMat-S v1.0.0 (85 atoms): 90 s on 8 vCPUs (Intel Xeon).", "r²SCAN+rVV10 single points that steer the search in the DFT code, 5 runs (85 atoms): 52 to 74 s each on one H100.", "search for sites and paths on the learned potential PET-OMat-S v1.0.0, corrected to the DFT points so far, 5 runs (85 atoms): 179 to 339 s each on 8 vCPUs (AMD EPYC, Intel Xeon).", "r²SCAN+rVV10 points that settle a minimum, and its search for lower states, in the DFT code, 4 runs (85 atoms): 88 to 132 s each on one H100.", "r²SCAN+rVV10 points that settle a saddle, and its search for lower states, in the DFT code, 4 runs (85 atoms): 201 to 467 s each on one H100.", "r²SCAN+rVV10 single point of a clean slab, with the search for lower states, in the DFT code (84 atoms): 144 s on one H100.", "r²SCAN+rVV10 states of a free atom in the DFT code (1 atoms): 74 s on 8 vCPUs (AMD EPYC).", "r²SCAN+rVV10 single points for the adatom's vibrations in the DFT code, 3 runs (85 atoms): 74 to 119 s each on one H100.", "PBEsol relaxation of a bulk metal in the DFT code (1 atoms): 7 s on 8 vCPUs (AMD EPYC).", "PBEsol relaxation of a clean slab, 2 runs (84 atoms): 53 to 301 s each on 16 vCPUs (AMD EPYC).", "PBEsol single point of a clean slab, with the search for lower states, in the DFT code (84 atoms): 290 s on 16 vCPUs (AMD EPYC).", "PBEsol states of a free atom in the DFT code (1 atoms): 20 s on 8 vCPUs (AMD EPYC).", "PBEsol points that settle a minimum, and its search for lower states, in the DFT code (85 atoms): 47 s on one H100.", "PBEsol points that settle a saddle, and its search for lower states, in the DFT code, 3 runs (85 atoms): 50 to 140 s each on one H100.", "RPBE relaxation of a bulk metal in the DFT code (1 atoms): 7 s on 8 vCPUs (AMD EPYC).", "RPBE relaxation of a clean slab, 2 runs (84 atoms): 43 to 375 s each on 16 vCPUs (AMD EPYC).", "RPBE single point of a clean slab, with the search for lower states, in the DFT code (84 atoms): 322 s on 16 vCPUs (AMD EPYC).", "RPBE states of a free atom in the DFT code (1 atoms): 76 s on 8 vCPUs (AMD EPYC).", "RPBE points that settle a minimum, and its search for lower states, in the DFT code (85 atoms): 56 s on one H100.", "RPBE points that settle a saddle, and its search for lower states, in the DFT code, 3 runs (85 atoms): 51 to 179 s each on one H100."]}